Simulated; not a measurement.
{"formula": "C15H14FeO4", "space_group": "Cc", "property": "refractive index and optical absorption", "method": {"name": "r²SCAN+rVV10 by independent particles, moved to HSE06's gap, without excitons, local fields, phonons or spin–orbit coupling", "program": "dft"}, "notes": ["The onsets rest on HSE06's gap, which is too narrow in such crystals, and leave out excitons, which lower a real edge and so take back much of that error, or reverse it. In our two tests, that gap lay 0.3 and 0.4 eV above the measured edge of absorption.", "Coordinates of k are in the reciprocal axes of the conventional cell.", "The remaining notes are on the crystal's structure and ground state.", "In a crystal of molecules, the gap in r²SCAN+rVV10 was typically 35 to 45% narrower than by G₀W₀ in our tests."], "caution": "Some of these results are doubtful; see the notes after them.", "values": {"refractive_index_at_long_wavelengths": 1.75, "electronic_permittivity": 3.05, "refractive_index_at_589_nm": 1.78, "refractive_index_at_589_nm_by_polarisation": {"along b": 1.75, "at 24° from c": 1.77, "at 11° from a": 1.81}, "birefringence_at_long_wavelengths": 0.042, "birefringence_at_589_nm": 0.061, "abbe_number": 34, "onset_of_direct_absorption_at_1_per_μm_eV": 4.36, "onset_above_band_gap_eV": 0.0, "onset_of_direct_absorption_at_10_per_μm_eV": 5.37, "direct_absorption_at_589_nm_per_μm": 0, "efficiency_of_an_ideal_solar_cell_0.5_μm_thick_by_direct_absorption_percent": 0.0}, "structure": {"cell": {"a": 6.989, "b": 19.58, "c": 9.064, "beta": 102.9}, "sites": [["Fe", "4a", -0.0021, 0.1362, -0.0019], ["H", "4a", 0.0184, 0.1496, 0.6912], ["H", "4a", 0.0555, 0.2626, 0.8618], ["H", "4a", 0.103, 0.3405, 0.346], ["H", "4a", 0.1817, 0.3401, 0.0617], ["H", "4a", 0.1853, 0.4219, 0.1465], ["H", "4a", 0.2161, 0.0471, 0.8604], ["H", "4a", 0.2375, 0.4706, 0.3801], ["H", "4a", 0.2834, 0.4111, 0.9845], ["H", "4a", 0.2473, 0.2727, 0.6019], ["H", "4a", 0.2736, 0.231, 0.1394], ["H", "4a", 0.3032, 0.0823, 0.6131], ["H", "4a", 0.3088, 0.1659, 0.5336], ["H", "4a", 0.4702, 0.4821, 0.6598], ["H", "4a", 0.4569, 0.0337, 0.4178], ["C", "4a", 0.0215, 0.1495, 0.3285], ["C", "4a", 0.1022, 0.1536, 0.8064], ["C", "4a", 0.122, 0.2137, 0.8971], ["C", "4a", 0.1669, 0.3948, 0.0391], ["C", "4a", 0.2058, 0.0996, 0.8945], ["C", "4a", 0.1959, 0.3624, 0.4461], ["C", "4a", 0.2373, 0.1975, 0.0424], ["C", "4a", 0.2668, 0.4309, 0.465], ["C", "4a", 0.2724, 0.3259, 0.5816], ["C", "4a", 0.2918, 0.1268, 0.0412], ["C", "4a", 0.3016, 0.1112, 0.5105], ["C", "4a", 0.3907, 0.0861, 0.1711], ["C", "4a", 0.3888, 0.4373, 0.6125], ["C", "4a", 0.3917, 0.372, 0.6862], ["C", "4a", 0.4687, 0.0882, 0.4412], ["O", "4a", 0.04, 0.2078, 0.3745], ["O", "4a", 0.1215, 0.0956, 0.4032], ["O", "4a", 0.4216, 0.0252, 0.1675], ["O", "4a", 0.4404, 0.1244, 0.2979]], "relaxed_in": "r²SCAN+rVV10", "starting_structure": "a measured one from the Crystallography Open Database"}, "ground_state": {"method": "r²SCAN+rVV10", "program": "dft", "energy_above_hull_meV_per_atom": 222, "magnetic_order": "none"}, "notes_on_the_results": {"notes": ["The shift to HSE06's gap, of 1.64 eV, is probably set by d or f levels. It would then be false for the other transitions, and this spectrum far from the real one.", "Every transition is moved up by 1.64 eV, which makes the least direct gap 4.36 eV, as in HSE06. That is also its band gap, to within 0.02 eV.", "The transition across r²SCAN+rVV10's least direct gap, at a point near k = (0.03, 1, −0.36), is weak: its Kane energy 2|p|²/m is 0.03 eV, as a mean over polarisations. Several states lie at each end, and the Kane energy is summed over those at one end. The first transition at that point whose mean Kane energy is 1 eV or more lies 1.50 eV higher.", "The polarisations' onsets lie close together: their spread, from where one reaches 1 per μm to where all do, is 0.03 eV.", "Up to 11 eV, the mean ε₂, smoothed by 0.1 eV, has 6 peaks, of which the lowest in energy and the most prominent are 0.47 at 4.5 eV, 3.8 at 7.2 eV, 1.9 at 7.9 eV and 2.6 at 8.8 eV.", "If this gap lies between the filled and the empty d levels of Fe, HSE06 may overstate it, since in pyrite it sets such levels over 1 eV farther apart than GW does (Zhang and Jiang, 2021, Front. Chem. 9, 747972). The onsets would then be too high, and the index too low.", "The remaining notes are on the crystal's structure and ground state.", "Its volume ends 7% smaller than in the measured structure from which it began. The calculation leaves out thermal and zero-point expansion."], "on_the_method": {"known_error": "In our test on pyrite, in which so large a shift was set by d levels, this method put the edge of absorption over 1 eV too high."}}, "run_times": {"this_property": ["HSE06 single point with band energies (68 atoms, 20 k-points, bands at 5 k-points): 86 s on 32 vCPUs (Intel Xeon).", "r²SCAN+rVV10 single point with independent-particle optics (68 atoms, 36 k-points, 278 bands, k·p interpolation between the k-points): 77 s on 16 vCPUs (Intel Xeon).", "r²SCAN+rVV10 single point with independent-particle optics (68 atoms, 36 k-points, 1 k-point for the optics, 102 empty bands): 1.7 min on 16 vCPUs (Intel Xeon).", "Together these used 94 vCPU-minutes."]}}